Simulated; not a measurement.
{"formula": "CsLaSiSe4", "space_group": "P2_1", "property": "relaxed structure and formation energy", "method": {"name": "r²SCAN+rVV10", "program": "dft"}, "notes": ["A learned potential took the relaxation's first steps, and DFT finished it. No distortion of lower symmetry was looked for, except any that an order of spins or orbitals brings, so the crystal may be unstable against one.", "The hull is built from a list of measured and predicted phases of these elements, in the same method. Most of those were relaxed by a learned potential and then loosely by DFT, which in a few left the potential's cell as it was.", "A label such as Se1 counts that element's sites, in the structure's order.", "The gap in r²SCAN+rVV10 is typically 20 to 30% too narrow, by our tests."], "structure": {"cell": {"a": 6.723, "b": 7.081, "c": 9.772, "beta": 110.01}, "sites": [["Cs", "2a", 0.2275, 0, 0.4327], ["La", "2a", 0.2698, 0.9816, 0.9534], ["Si", "2a", 0.3018, 0.5112, 0.1789], ["Se", "2a", 0.109, 0.5074, 0.3265], ["Se", "2a", 0.0996, 0.5477, 0.9403], ["Se", "2a", 0.4604, 0.2526, 0.7775], ["Se", "2a", 0.5024, 0.2448, 0.2105]], "relaxed_in": "r²SCAN+rVV10", "before_relaxation": {"source": "a calculated one from the Open Quantum Materials Database", "space_group": "P2_1", "cell": {"a": 6.895, "b": 7.133, "c": 9.845, "beta": 108.18}, "sites": [["Cs", "2a", 0.2292, 0, 0.4352], ["La", "2a", 0.2694, 0.9803, 0.9526], ["Si", "2a", 0.2881, 0.5132, 0.1717], ["Se", "2a", 0.0927, 0.5085, 0.3195], ["Se", "2a", 0.094, 0.5591, 0.9379], ["Se", "2a", 0.4738, 0.2509, 0.7824], ["Se", "2a", 0.4862, 0.2467, 0.2022]]}}, "values": {"formation_energy_eV_per_atom": -1.539, "energy_above_hull_meV_per_atom": 0, "cohesive_energy_eV_per_atom": 4.49, "band_gap_eV": 2.68, "gap_is_direct": false, "least_direct_gap_eV": 2.74, "density_g_per_cm3": 4.68, "volume_Å3_per_atom": 31.22, "magnetic_order": "none", "dimensions_of_bonding": 3, "is_polar": true, "nearest_neighbours_Å": {"Si–Se": 2.24, "La–Se": 3.04, "Cs–Se": 3.57}, "neighbours": {"Cs": "9 Se at 3.57 to 4.27 Å and 1 Si at 4.03 Å [1 more Se at 4.71 Å]", "La": "7 Se at 3.04 to 3.27 Å [1 more Se at 4.03 Å]", "Si": "4 Se (1 at 2.24 and 3 at 2.28 Å) [SiSe₄ tetrahedron, angles 104 to 114°]", "Se1": "1 Si at 2.24 Å, 1 La at 3.04 Å and 4 Cs (3 at 3.65 to 3.78 and 1 at 4.27 Å)", "Se2": "1 Si at 2.28 Å, 2 La at 3.04 and 3.27 Å and 1 Cs at 3.57 Å", "Se3 and Se4": "1 Si at 2.28 Å, 2 La at 3.07 to 3.13 Å and 2 Cs at 3.66 to 3.83 Å"}, "shortest_distances_of_other_pairs_Å": {"La–Si": 3.54}, "lowest_mixture_of_other_formulas": [{"formula": "Cs2Si2Se5", "space_group": "C2/c", "share_of_atoms": 0.643, "formation_energy_eV_per_atom": -1.002, "structure_is_from": "the Materials Project"}, {"formula": "La2Se3", "space_group": "Pnma", "share_of_atoms": 0.357, "formation_energy_eV_per_atom": -2.356, "structure_is_by_analogy": true}], "energy_above_that_mixture_meV_per_atom": -54}, "notes_on_the_results": {"notes": ["Through its 7 Se, La shares edges with 2 La and 3 Si, and corners with 2 La and 1 Si. Through its 4 Se, Si shares edges with 3 La, and a corner with 1 La. That count leaves out Cs.", "The formation energy is relative to bcc Cs, double hcp La, diamond Si and trigonal Se.", "Another structure of this formula, one built by analogy with a form of CsCeSiSe₄, in space group P2_12_12_1, is level with the crystal, and has nearly the same volume.", "No moments survive from a start with parallel spins.", "The band gap is indirect, from Γ to a point near k = (0.39, 0, −0.25). The least direct gap lies at the zone-boundary point k = (0.5, 0, −0.5). Here k is in the reciprocal axes of the conventional cell."], "on_the_method": {"known_error": "On compounds with a large volume per atom in our tests, it missed measured formation enthalpies by 0.06 eV per atom and volumes by 1.7% on average. Its competing phases and elements may have used any of our builds. Put on one zero, their energies agreed within 0.13 meV per atom in nine of ten, but about one magnetic run in fifty ended in another state."}}, "run_times": {"relaxation_and_ground_state": ["The learned potential PET-MAD, first guess at the structure, which DFT may not use (14 atoms): 12 s on 4 vCPUs (AMD EPYC).", "r²SCAN+rVV10 single point (14 atoms, 24 k-points, spin-polarised): 78 s on 4 vCPUs (Intel Xeon).", "r²SCAN+rVV10 single point (14 atoms, 90 k-points): 12 s on 16 vCPUs (AMD EPYC).", "r²SCAN+rVV10 relaxation (14 atoms, 24 k-points, 6 steps): 11 s on 16 vCPUs (AMD EPYC).", "r²SCAN+rVV10 single point with band energies, 2 runs (14 atoms, 24 k-points): 9 s (bands at 27 k-points) and 21 s (bands at 71 k-points) on 16 vCPUs (AMD EPYC).", "Together these used 20 vCPU-minutes."]}}